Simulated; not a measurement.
{"property": "core-level binding energies and their shifts (XPS)", "surface": "β-Si₃N₄(0001) with 6.0 NH₂ and 6.0 NH per nm²", "species": "What this step leaves on the surface.", "step": "First ligand exchange, on β-Si₃N₄(0001) with 6.0 NH₂ and 6.0 NH per nm²: Si(nPr)(OMe)₃ binds at N–H and loses OMe as MeOH", "equation": "N–H* + Si(nPr)(OMe)₃ → N–Si(nPr)(OMe)₂* + MeOH", "notation": "A star marks what is bound to the surface. nPr is propyl and OMe is methoxo.", "molecules": ["Si(nPr)(OMe)₃, trimethoxy(propyl)silane", "MeOH, methanol"], "structure_from": "r²SCAN+rVV10 in our DFT code relaxed it, after a search with a learned potential. In that functional the step's energy is -0.12 eV, where a negative one is downhill. That doesn't show that the step occurs, and the product may have lower forms.", "series": ["Core levels after a step on several surfaces: Si(nPr)(OMe)₃ binds at X–H and loses OMe as MeOH, changing the surface", "Core levels after a step on β-Si₃N₄(0001) with 6.0 NH₂ and 6.0 NH per nm²: Si(nPr)L₃ binds at N–H and loses L as HL, changing the ligand L", "Core levels after a step on β-Si₃N₄(0001) with 6.0 NH₂ and 6.0 NH per nm²: a precursor of Si binds at N–H and loses OMe as MeOH, changing the rest of the precursor"], "slab": "The slab was cut from the bulk crystal, with five atomic planes. Its lowest layers are held at the bulk's places, and their cut bonds are capped with H. Its top was annealed with the learned potential PET-MAD-S 1.6, and r²SCAN+rVV10 then chose among several forms. Here its cell has 46 Si, 69 N, 57 H, 5 C and 2 O in all, on 1.50 nm², which makes 0.67 of the added species per nm². The crystal's own narrow channels run straight through the slab, to its held back.", "definition": "A binding energy is the energy that takes one electron out of that atom's core shell, with the other electrons relaxed and the nuclei held, as in the main line of an X-ray photoelectron spectrum (XPS). It counts from the clean face's vacuum level, with the substrate's own lines held where they are on the clean face, as spectra are aligned in practice. A measured spectrum counts from the sample's Fermi level, and so lies several eV lower, so it's the distances between the lines here, the substrate's included, that compare with one. A shift is this line less the other, so that a positive one is a higher binding energy. Its initial-state part is the change in the depth of the shell's Kohn–Sham level without a hole, and its final-state part is the rest, which is negative where the hole is better screened. Satellites, multiplets and vibrations are left out.", "method": "Plane-wave PAW DFT in VASP 6.6.1, in r²SCAN, HSE06 and PBEsol, all on that one structure, with a cutoff of 450 eV, real-space projectors, Gaussian smearing of 0.05 eV, the Γ point, and the Coulomb kernel cut off across the vacuum. The PAW files are Si_GW, N_GW, H, C and O. Each energy is the difference of two self-consistent total energies, with and without the hole (ΔSCF). The hole is spherical and has no spin, and the rest of the core is frozen. The runs have no spin. The electron leaves the slab. Our own classical correction turns the thin slab, with a hole in every cell, into a thick solid with one hole. It treats the hole as a charge in a layered dielectric (after Komsa and Pasquarello, Phys. Rev. Lett. 110, 095505, 2013), whose permittivity is the slab's own answer to a field in r²SCAN. With a hole the bands' fillings are held, with few or no empty bands, so VASP's warnings of too few bands and of their order are expected. The energy is minimised until a step gains under 3 meV, or for at most 16 steps (twice, if those still gain over 30), in PBEsol from the ground state's orbitals, and then in each other functional from the last one's. That aims at the state which grows out of the ground state, though where the hole pulls an empty level down, electrons can drift into it. Charges are Bader's, from critic2, and count the hole's own. They're only a rough guide to a shift, since a hole makes its atom's basin swell, and the border between two atoms of one element moves easily. So a species' gain of Bader electrons overstates what the hole draws from the slab, most of all where its atom is bonded to the surface. A bond here is a distance within about 0.4 Å of the sum of two covalent radii. For H that is 0.3 Å, so a line's fragment may be named without an H that bridges to the surface.", "scale": "The calculation gives only differences, so each functional is made to match one measured line of each element, which no shift depends on: Si 2p3/2 at 107.1 eV in SiH4 gas (our estimate from the 107.3 eV that Ozaki et al., 2016 give for Si 2p, which we take for the doublet's centre); O 1s at 539.9 eV in H2O gas (as given by Ozaki et al., 2016); C 1s at 290.84 eV in CH4 gas (as given by Wang and Chong, 2025); N 1s at 405.52 eV in NH3 gas (as given by Jana and Herbert, 2023).", "known_errors": "Our lab check was on OH, water and small molecules on oxides, half of them on TiO₂. r²SCAN missed 14 measured shifts between two lines of one element in one sample by 0.30 eV on average, or 11% of their mean size (HSE06 by 0.31 eV and PBEsol by 0.29 eV), and by 1.1 at most, and had the right sign in 14 of the 14 of 0.2 eV or more. It missed 4 distances between lines of unlike elements by 0.34 eV on average, or 0.16% (HSE06 by 0.26 eV and PBEsol by 0.53 eV), and by 0.5 at most. That met our own marks. It had no case like this one, with such a species on this sort of substrate, so these values' errors may be larger. On the molecules by which we chose the PAW files, r²SCAN's shifts differed on average from those of all-electron PySCF, whose whole core relaxes, by 0.18 eV for Si (7%; 6 molecules; 0.11 eV in the final-state part alone), 0.03 eV for O (2%; 8 molecules; 0.05 eV in the final-state part alone), 0.05 eV for C (1%; 10 molecules; 0.03 eV in the final-state part alone) and 0.04 eV for N (1%; 8 molecules; 0.02 eV in the final-state part alone). In tests on a few insulators and semiconductors, a line moved by 0.03 eV on average and 0.16 at most with the holes twice as far apart, at the same coverage (21 holes, in PBEsol); by 0.03 eV on average and 0.10 at most with a thicker slab (9 holes, in PBEsol); by 0.01 eV on average and 0.08 at most with a finer k-mesh (15 holes, in PBEsol); by 0.03 eV on average and 0.13 at most with a cutoff of 600 eV and exact projectors (9 holes, in r²SCAN). Between our thin slabs of one compound, the distance of the substrate's own lines from each other varies by up to about 0.4 eV (0.7 in SrTiO₃). No shift of a surface species from a free molecule was checked against measurements, and such a one also has the error of the face's vacuum level. The lines are for this coverage, and include the field of the species in the other cells. In three PBEsol tests outside metals, a quarter of the coverage moved a line by 0.14 to 0.37 eV, or 14 to 27% of the species' change to the vacuum level. A line also depends on its structure: bonds 0.02 Å shorter moved one molecule's Hf 4f by 0.22 eV.", "substrate": {"about": "Its own lines are of a hole on one atom near the clean slab's middle, which is only 4 Å under its outermost atoms, moved by their initial-state shifts to the mean of that element's atoms there.", "binding_energy_eV": {"Si 2p3/2": {"r²SCAN": 104.67, "HSE06": 104.68, "PBEsol": 104.55}, "N 1s": {"r²SCAN": 400.42, "HSE06": 400.44, "PBEsol": 400.55}}, "standard_deviation_of_those_atoms'_levels_in_r²SCAN_eV": {"Si": 0.05, "N": 0.1}, "electronic_permittivity_in_the_slab's_middle_in_r²SCAN": 4.1, "change_of_the_vacuum_level_from_the_clean_face's_in_r²SCAN_eV": 0.14}, "lines": [{"line": "Si 2p3/2", "atom": "Si1", "which_is": "Si in C5H13O2Si, bonded to 2 O and C, and to N of the surface", "atoms_like_it_with_itself": 1, "bond_lengths_ang": {"O": [1.64, 1.66], "C": [1.86], "surface N": [1.7]}, "height_over_the_clean_face's_outermost_heavy_atom_ang": 1.7, "binding_energy_eV": {"r²SCAN": 105.59, "HSE06": 105.61, "PBEsol": 105.47}, "shifts": [{"from": "the substrate's own line", "eV": {"r²SCAN": 0.92, "HSE06": 0.93, "PBEsol": 0.92}, "initial-state_part_in_r²SCAN_eV": 0.32, "final-state_part_in_r²SCAN_eV": 0.6}, {"from": "free Si(nPr)(OMe)3's Si bonded to 3 O and C", "eV": {"r²SCAN": -1.54, "HSE06": -1.56, "PBEsol": -1.56}, "initial-state_part_in_r²SCAN_eV": -0.46, "final-state_part_in_r²SCAN_eV": -1.08}], "in_r²SCAN": {"bader_charge_without_and_with_the_hole_e": [3.06, 2.88], "species'_gain_of_bader_electrons_with_the_hole": 0.31, "correction_for_the_hole's_images_already_included_eV": 2.39}}, {"line": "O 1s", "atom": "O2", "which_is": "O in C5H13O2Si, bonded to C and Si", "atoms_like_it_with_itself": 2, "bond_lengths_ang": {"C": [1.42], "Si": [1.64]}, "height_over_the_clean_face's_outermost_heavy_atom_ang": 2.5, "binding_energy_eV": {"r²SCAN": 536.37, "HSE06": 536.33, "PBEsol": 536.43}, "shifts": [{"from": "free Si(nPr)(OMe)3's O bonded to C and Si", "eV": {"r²SCAN": -1.42, "HSE06": -1.42, "PBEsol": -1.46}, "initial-state_part_in_r²SCAN_eV": -0.43, "final-state_part_in_r²SCAN_eV": -0.99}], "in_r²SCAN": {"bader_charge_without_and_with_the_hole_e": [-1.39, -0.78], "species'_gain_of_bader_electrons_with_the_hole": 0.11, "range_of_the_like_atoms'_initial-state_shifts_from_this_one_eV": [0.0, 0.27], "correction_for_the_hole's_images_already_included_eV": 2.43}}, {"line": "C 1s", "atom": "C3", "which_is": "C in C5H13O2Si, bonded to 3 H and O", "atoms_like_it_with_itself": 1, "bond_lengths_ang": {"H": [1.09, 1.09, 1.1], "O": [1.42]}, "height_over_the_clean_face's_outermost_heavy_atom_ang": 2.1, "binding_energy_eV": {"r²SCAN": 290.63, "HSE06": 290.64, "PBEsol": 290.52}, "shifts": [{"from": "free Si(nPr)(OMe)3's C bonded to 3 H and O (the mean of 3 such atoms, at 292.16 eV in r²SCAN, which lie from 292.09 to 292.29)", "eV": {"r²SCAN": -1.53, "HSE06": -1.54, "PBEsol": -1.58}, "initial-state_part_in_r²SCAN_eV": -0.47, "final-state_part_in_r²SCAN_eV": -1.06}], "in_r²SCAN": {"bader_charge_without_and_with_the_hole_e": [0.5, -0.59], "species'_gain_of_bader_electrons_with_the_hole": 0.08, "correction_for_the_hole's_images_already_included_eV": 2.42}}, {"line": "C 1s", "atom": "C4", "which_is": "C in C5H13O2Si, bonded to 3 H and O", "atoms_like_it_with_itself": 1, "bond_lengths_ang": {"H": [1.09, 1.09, 1.09], "O": [1.42]}, "height_over_the_clean_face's_outermost_heavy_atom_ang": 3.2, "binding_energy_eV": {"r²SCAN": 291.19, "HSE06": 291.2, "PBEsol": 291.1}, "shifts": [{"from": "free Si(nPr)(OMe)3's C bonded to 3 H and O (the mean of 3 such atoms, at 292.16 eV in r²SCAN, which lie from 292.09 to 292.29)", "eV": {"r²SCAN": -0.97, "HSE06": -0.98, "PBEsol": -1.01}, "initial-state_part_in_r²SCAN_eV": -0.09, "final-state_part_in_r²SCAN_eV": -0.88}], "in_r²SCAN": {"bader_charge_without_and_with_the_hole_e": [0.49, -0.56], "species'_gain_of_bader_electrons_with_the_hole": 0.1, "correction_for_the_hole's_images_already_included_eV": 2.55}}, {"line": "C 1s", "atom": "C5", "which_is": "C in C5H13O2Si, bonded to 2 H, C and Si", "atoms_like_it_with_itself": 1, "bond_lengths_ang": {"H": [1.1, 1.1], "C": [1.53], "Si": [1.86]}, "height_over_the_clean_face's_outermost_heavy_atom_ang": 2.6, "binding_energy_eV": {"r²SCAN": 288.49, "HSE06": 288.53, "PBEsol": 288.56}, "shifts": [{"from": "free Si(nPr)(OMe)3's C bonded to 2 H, C and Si", "eV": {"r²SCAN": -1.29, "HSE06": -1.3, "PBEsol": -1.33}, "initial-state_part_in_r²SCAN_eV": -0.37, "final-state_part_in_r²SCAN_eV": -0.92}], "in_r²SCAN": {"bader_charge_without_and_with_the_hole_e": [-0.66, -1.38], "species'_gain_of_bader_electrons_with_the_hole": 0.1, "correction_for_the_hole's_images_already_included_eV": 2.47}}, {"line": "C 1s", "atom": "C6", "which_is": "C in C5H13O2Si, bonded to 2 H and 2 C", "atoms_like_it_with_itself": 1, "bond_lengths_ang": {"H": [1.09, 1.09], "C": [1.52, 1.53]}, "height_over_the_clean_face's_outermost_heavy_atom_ang": 2.6, "binding_energy_eV": {"r²SCAN": 289.24, "HSE06": 289.26, "PBEsol": 289.26}, "shifts": [{"from": "free Si(nPr)(OMe)3's C bonded to 2 H and 2 C", "eV": {"r²SCAN": -1.33, "HSE06": -1.33, "PBEsol": -1.37}, "initial-state_part_in_r²SCAN_eV": -0.42, "final-state_part_in_r²SCAN_eV": -0.91}], "in_r²SCAN": {"bader_charge_without_and_with_the_hole_e": [0.04, -1.07], "species'_gain_of_bader_electrons_with_the_hole": 0.08, "correction_for_the_hole's_images_already_included_eV": 2.5}}, {"line": "C 1s", "atom": "C7", "which_is": "C in C5H13O2Si, bonded to 3 H and C", "atoms_like_it_with_itself": 1, "bond_lengths_ang": {"H": [1.09, 1.09, 1.09], "C": [1.52]}, "height_over_the_clean_face's_outermost_heavy_atom_ang": 3.4, "binding_energy_eV": {"r²SCAN": 289.4, "HSE06": 289.41, "PBEsol": 289.4}, "shifts": [{"from": "free Si(nPr)(OMe)3's C bonded to 3 H and C", "eV": {"r²SCAN": -1.02, "HSE06": -1.02, "PBEsol": -1.05}, "initial-state_part_in_r²SCAN_eV": -0.22, "final-state_part_in_r²SCAN_eV": -0.8}], "in_r²SCAN": {"bader_charge_without_and_with_the_hole_e": [-0.01, -1.1], "species'_gain_of_bader_electrons_with_the_hole": 0.06, "correction_for_the_hole's_images_already_included_eV": 2.6}}, {"line": "N 1s", "atom": "N8", "which_is": "surface N bonded to H and Si, and to Si of the species", "atoms_like_it_with_itself": 1, "bond_lengths_ang": {"H": [1.03], "Si": [1.73], "species Si": [1.7]}, "hydrogen_bonds": ["accepted from N, 2.40 Å from the H", "donated to N, 1.97 Å from the H"], "height_over_the_clean_face's_outermost_heavy_atom_ang": 0.0, "binding_energy_eV": {"r²SCAN": 401.39, "HSE06": 401.39, "PBEsol": 401.46}, "shifts": [{"from": "the substrate's own line", "eV": {"r²SCAN": 0.97, "HSE06": 0.95, "PBEsol": 0.91}, "initial-state_part_in_r²SCAN_eV": 0.52, "final-state_part_in_r²SCAN_eV": 0.45}], "in_r²SCAN": {"bader_charge_without_and_with_the_hole_e": [-2.02, -1.59], "correction_for_the_hole's_images_already_included_eV": 2.19}}], "agreement_of_the_functionals": {"shifts_whose_sign_they_agree_on": 9, "shifts_whose_sign_they_disagree_on": 0, "their_mean_span": "0.04 eV, or 3% of the shifts' mean size"}, "clean_face's_top_atoms'_binding_energies_in_r²SCAN_eV": ["N bonded to 2 H and Si, 0.0 Å deep: 402.16", "Si bonded to 4 N, 1.4 Å deep: 104.83", "N bonded to H and 2 Si, 1.5 Å deep: 400.95", "N bonded to 3 Si, 1.2 Å deep: 400.59", "Si bonded to 4 N, 2.9 Å deep: 104.71", "N bonded to 3 Si, 2.9 Å deep: 400.64"], "structure": {"about": "In Å, with z along the outward normal. The atoms with lines are numbered, and the rest of the species and the slab's nearest atoms follow.", "cell_ang": [[13.158, 0.0, 0.0], [-6.579, 11.395, 0.0], [0.0, 0.0, 23.0]], "atoms": ["Si1 0.00 0.00 0.00", "O2 0.96 -1.06 0.82", "C3 2.32 -1.26 0.44", "C4 0.71 2.11 1.48", "C5 -1.63 -0.14 0.88", "C6 -2.21 -1.55 0.96", "C7 -3.51 -1.63 1.74", "N8 0.04 -0.36 -1.66", "H -3.93 -2.63 1.73", "H -3.36 -1.33 2.78", "H -4.26 -0.94 1.33", "H -1.47 -2.22 1.41", "H -2.37 -1.93 -0.06", "H -2.35 0.54 0.40", "H -1.50 0.25 1.90", "H 2.40 -1.64 -0.58", "H 2.75 -1.99 1.12", "H 2.89 -0.32 0.51", "O 0.57 1.54 0.18", "H -0.25 2.49 1.84", "H 1.09 1.38 2.20", "H 1.41 2.94 1.42", "H -0.07 -1.36 -1.85", "Si -0.41 0.52 -3.09", "H 1.93 2.81 -0.87", "H -4.57 -0.92 -0.84", "H -2.50 -3.50 -1.61", "H -3.20 -0.34 -1.60", "H 2.25 0.12 -2.47", "H 4.15 0.36 -1.55", "H -1.23 3.08 -0.85", "H 1.05 -2.91 -2.53", "H 4.15 -2.41 -2.49", "H -1.30 -4.36 -0.82", "N 0.26 2.09 -2.97", "H 5.31 -0.61 -0.84", "N -4.18 -0.56 -1.70", "N -2.10 0.73 -3.18", "N 0.26 -2.79 -3.16", "N -1.80 -4.22 -1.69", "N 0.01 -0.34 -4.54", "H 3.38 -4.17 -1.55", "N 4.80 -0.41 -1.69", "N 2.40 -4.37 -1.69", "H -2.44 1.42 -2.50", "N 2.38 3.21 -1.68"]}, "run_times": ["the ground state of a slab in VASP, in PBEsol and then r²SCAN and then HSE06, with its answer to a field (179 atoms): 1,414 s on 16 vCPUs (AMD EPYC).", "a core hole of a slab in VASP, in PBEsol and then r²SCAN and then HSE06, 8 runs (179 atoms): 872 to 1,726 s each on 16 vCPUs (AMD EPYC, Intel Xeon)."]}